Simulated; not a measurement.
{"formula": "C4H4Mn3O10P2", "space_group": "P-1", "property": "electric field gradients and quadrupole couplings", "method": {"name": "r²SCAN+U+rVV10 (U = 1.7 eV on Mn)", "program": "dft", "known_error": "In our tests on 74 crystals, none a known magnet or with a U, 83 quadrupole couplings lay typically 10% from the measured ones, but small ones can be far off, and in four salts with nearly degenerate d orbitals Fe's Mössbauer splittings were mostly 1.6 to 3 times too large."}, "notes": ["The gradients are for atoms at rest. Vzz is the tensor's principal value of largest size. A coupling is the size of eQVzz/h, for the isotope's tabulated quadrupole moment Q (Stone, IAEA, INDC(NDS)-0833, 2021). A site's number counts its element's sites in the structure's order.", "The gradients are those of the magnetic state, whose order, uneven filling of the orbitals or slight distortion can give a site a gradient or an asymmetry that the structure's symmetry forbids. Where it makes a site's atoms differ, the largest is given. An NQR line leaves out the hyperfine field of that order, which would split it.", "Our tests had no ²H. Where water or a CH₃, NH₃ or NH₄ group turns, a measured coupling is an average, and can be far smaller.", "The remaining notes are on the crystal's structure and ground state.", "In our tests on oxides of divalent Mn or Ni, the gap in r²SCAN with a U was mostly too narrow, by up to 1.8 eV.", "r²SCAN+U+rVV10 can choose the wrong magnetic order, or give one to a crystal that really has none."], "caution": "Some of these results are doubtful; see the notes after them.", "structure": {"cell": {"a": 6.399, "b": 8.325, "c": 9.975, "alpha": 106.95, "beta": 96.44, "gamma": 101.45}, "sites": [["Mn", "2i", 0.0979, 0.3225, 0.4499], ["Mn", "2i", 0.1941, 0.9425, 0.8783], ["Mn", "2i", 0.3901, 0.1179, 0.6168], ["H", "2i", 0.0335, 0.3175, 0.9278], ["H", "2i", 0.1015, 0.5825, 0.1803], ["H", "2i", 0.4371, 0.6349, 0.847], ["H", "2i", 0.4652, 0.5035, 0.292], ["C", "2i", 0.1053, 0.7015, 0.154], ["C", "2i", 0.2309, 0.2743, 0.1665], ["C", "2i", 0.3185, 0.7577, 0.108], ["C", "2i", 0.4609, 0.3695, 0.2336], ["P", "2i", 0.0742, 0.8584, 0.3153], ["P", "2i", 0.4237, 0.7183, 0.6363], ["O", "2i", 0.0157, 0.0134, 0.2825], ["O", "2i", 0.0806, 0.3167, 0.2332], ["O", "2i", 0.1117, 0.2296, 0.6252], ["O", "2i", 0.1831, 0.1551, 0.0492], ["O", "2i", 0.202, 0.5955, 0.5612], ["O", "2i", 0.2872, 0.907, 0.4211], ["O", "2i", 0.3257, 0.827, 0.0119], ["O", "2i", 0.3926, 0.897, 0.7164], ["O", "2i", 0.4199, 0.2775, 0.4685], ["O", "2i", 0.4862, 0.7335, 0.1714]], "relaxed_in": "r²SCAN+U+rVV10 (U = 1.7 eV on Mn)", "starting_structure": "a measured one from the Crystallography Open Database"}, "values": {"sites": {"Mn1": {"Vzz_1e21_V_per_m2": 4.18, "asymmetry": 0.61, "Vzz_axis": "at 81° to its shortest bond (to O)", "isotope": "55Mn", "quadrupole_coupling_size_MHz": 33.4, "highest_NQR_line_MHz": 9.42}, "Mn2": {"Vzz_1e21_V_per_m2": 5.61, "asymmetry": 0.76, "Vzz_axis": "at 85° to its shortest bond (to O)", "isotope": "55Mn", "quadrupole_coupling_size_MHz": 44.8, "highest_NQR_line_MHz": 12.3}, "Mn3": {"Vzz_1e21_V_per_m2": 4.46, "asymmetry": 0.63, "Vzz_axis": "at 88° to its shortest bond (to O)", "isotope": "55Mn", "quadrupole_coupling_size_MHz": 35.6, "highest_NQR_line_MHz": 10.0}, "H1": {"Vzz_1e21_V_per_m2": 2.78, "asymmetry": 0.02, "isotope": "2H", "quadrupole_coupling_size_MHz": 0.192, "highest_NQR_line_MHz": 0.145}, "H2": {"Vzz_1e21_V_per_m2": 2.68, "asymmetry": 0.02, "isotope": "2H", "quadrupole_coupling_size_MHz": 0.185, "highest_NQR_line_MHz": 0.14}, "H3": {"Vzz_1e21_V_per_m2": 2.76, "asymmetry": 0.03, "isotope": "2H", "quadrupole_coupling_size_MHz": 0.19, "highest_NQR_line_MHz": 0.144}, "H4": {"Vzz_1e21_V_per_m2": 2.75, "asymmetry": 0.05, "isotope": "2H", "quadrupole_coupling_size_MHz": 0.19, "highest_NQR_line_MHz": 0.145}, "C1": {"Vzz_1e21_V_per_m2": -0.78, "asymmetry": 0.82}, "C2": {"Vzz_1e21_V_per_m2": 3.92, "asymmetry": 0.44}, "C3": {"Vzz_1e21_V_per_m2": 3.78, "asymmetry": 0.29}, "C4": {"Vzz_1e21_V_per_m2": 1.0, "asymmetry": 0.95}, "P1": {"Vzz_1e21_V_per_m2": -1.16, "asymmetry": 0.87}, "P2": {"Vzz_1e21_V_per_m2": 0.64, "asymmetry": 0.23}, "O1": {"Vzz_1e21_V_per_m2": 8.16, "asymmetry": 0.38, "isotope": "17O", "quadrupole_coupling_size_MHz": 5.05, "highest_NQR_line_MHz": 1.48}, "O2": {"Vzz_1e21_V_per_m2": -11.2, "asymmetry": 0.83, "isotope": "17O", "quadrupole_coupling_size_MHz": 6.94, "highest_NQR_line_MHz": 1.89}, "O3": {"Vzz_1e21_V_per_m2": 7.88, "asymmetry": 0.29, "isotope": "17O", "quadrupole_coupling_size_MHz": 4.88, "highest_NQR_line_MHz": 1.44}, "O4": {"Vzz_1e21_V_per_m2": -13.2, "asymmetry": 0.66, "isotope": "17O", "quadrupole_coupling_size_MHz": 8.16, "highest_NQR_line_MHz": 2.28}, "O5": {"Vzz_1e21_V_per_m2": 8.28, "asymmetry": 0.47, "isotope": "17O", "quadrupole_coupling_size_MHz": 5.13, "highest_NQR_line_MHz": 1.48}, "O6": {"Vzz_1e21_V_per_m2": 8.35, "asymmetry": 0.53, "isotope": "17O", "quadrupole_coupling_size_MHz": 5.17, "highest_NQR_line_MHz": 1.48}, "O7": {"Vzz_1e21_V_per_m2": -13.4, "asymmetry": 0.66, "isotope": "17O", "quadrupole_coupling_size_MHz": 8.29, "highest_NQR_line_MHz": 2.32}, "O8": {"Vzz_1e21_V_per_m2": 8.3, "asymmetry": 0.5, "isotope": "17O", "quadrupole_coupling_size_MHz": 5.14, "highest_NQR_line_MHz": 1.47}, "O9": {"Vzz_1e21_V_per_m2": 8.31, "asymmetry": 0.47, "isotope": "17O", "quadrupole_coupling_size_MHz": 5.14, "highest_NQR_line_MHz": 1.48}, "O10": {"Vzz_1e21_V_per_m2": -13.6, "asymmetry": 0.54, "isotope": "17O", "quadrupole_coupling_size_MHz": 8.41, "highest_NQR_line_MHz": 2.4}}}, "ground_state": {"method": "r²SCAN+U+rVV10", "program": "dft", "energy_above_hull_meV_per_atom": 130, "magnetic_order": "ferrimagnetic", "kind_of_order_is_decided_in_this_method": false}, "notes_on_the_results": {"notes": ["By Löwdin's projections, Mn1's d orbitals hold 5.20 electrons, and dxy + dx²−y² − (dxz + dyz)/2 − dz² is +0.02, with z along the axis of Vzz; Mn2's d orbitals hold 5.19 electrons, and dxy + dx²−y² − (dxz + dyz)/2 − dz² is +0.03, with z along the axis of Vzz; Mn3's d orbitals hold 5.20 electrons, and dxy + dx²−y² − (dxz + dyz)/2 − dz² is +0.02, with z along the axis of Vzz. These counts move charge from anions to cations, so they compare only between sites with like neighbours, and to about 0.03 electron. A positive imbalance makes Vzz more positive, but uneven p orbitals, which aren't counted, often outweigh it.", "Where the asymmetry is near 1, Vzz's sign and axis say little.", "The remaining notes are on the crystal's structure and ground state.", "The magnetic order is undecided, since the lowest states are too close to rank with confidence.", "The gap depends on the order: in r²SCAN+U+rVV10 and on the same k-points, another state, with opposed spins and no net moment, has a gap that is 0.18 eV wider."]}, "run_times": {"this_property": ["r²SCAN+U+rVV10 single point with electric field gradients (46 atoms, 96 k-points, spin-polarised): 1.8 min on 16 vCPUs (AMD EPYC).", "r²SCAN+U+rVV10 single point (46 atoms, 96 k-points, spin-polarised): 2.4 min on 16 vCPUs (AMD EPYC).", "Together these used 67 vCPU-minutes."]}}